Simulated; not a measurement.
{"formula": "CaGa2Se2S2", "space_group": "Cccm", "property": "Seebeck coefficient against doping and temperature", "of": {"carriers": "electrons"}, "method": {"name": "Boltzmann equation at a constant relaxation time, on r²SCAN's bands with spin–orbit coupling", "program": "The DFT code and BoltzTraP2 26.3.1", "known_error": "In our only tests with gaps over 1 eV in r²SCAN, on three oxides and TiCoSb, whose gaps reach 2.2 eV, it fell short of all 14 measured coefficients, typically by a third. Our checks add no k-points between the lines that a note describes, so a value can occasionally be off by several times what they show, above all where many bands cross near an edge, as in a supercell."}, "notes": ["Each mass is that of one parabolic band with as many electrons and the same conductivity or Seebeck coefficient.", "The values without an axis are for grains of all orientations side by side.", "While one sign of carrier conducts, the coefficient depends on how the relaxation time changes with energy, and not on its length. The second set of values has scattering in proportion to the density of states, which in doped crystals missed measurements by more, nearly always falling short, and sometimes had the wrong sign.", "Doping only moves the Fermi level in the static crystal's bands, which is crude at 10²¹ per cm³. Phonon drag and polarons are left out, and whether the crystal can be so doped or so heated isn't calculated.", "The remaining notes are on the crystal's structure and ground state.", "The gap in r²SCAN is typically 20 to 30% too narrow, by our tests."], "structure": {"cell": {"a": 6.151, "b": 10.513, "c": 10.366}, "sites": [["Ca", "4a", 0, 0, 0.25], ["Ga", "8l", 0.0088, 0.2627, 0], ["Se", "8l", 0.2326, 0.9226, 0], ["S", "8k", 0.25, 0.25, 0.168]], "relaxed_in": "r²SCAN", "starting_structure": "a calculated one, made by putting other elements into a structure from the Materials Project or the Crystallography Open Database and relaxing it with the learned potential PET-OMat"}, "values": {"net_doping_per_cm3": [1e+18, 1e+19, 1e+20, 1e+21], "seebeck_coefficient_microvolt_per_K": {"300 K": [-394, -208, -103, -37], "600 K": [-535, -342, -185, -71], "900 K": [-625, -428, -247, -102]}, "seebeck_coefficient_with_scattering_by_density_of_states_microvolt_per_K": {"300 K": [-337, -150, -13, 17], "600 K": [-429, -234, -68, 4], "900 K": [-502, -306, -125, -18]}, "seebeck_coefficient_by_axis_microvolt_per_K": {"a": {"300 K": [-395, -210, -121, -36], "600 K": [-554, -362, -205, -68], "900 K": [-640, -444, -259, -98]}, "b": {"300 K": [-395, -207, -82, -51], "600 K": [-516, -322, -162, -93], "900 K": [-612, -416, -239, -127]}, "c": {"300 K": [-393, -206, -97, -30], "600 K": [-526, -334, -175, -55], "900 K": [-610, -413, -231, -81]}}, "conductivity_over_relaxation_time_1e18_per_ohm_m_s": {"300 K": [0.062, 0.61, 5.6, 34], "600 K": [0.054, 0.54, 4.9, 30], "900 K": [0.043, 0.43, 4.0, 27]}, "conductivity_over_relaxation_time_by_axis_1e18_per_ohm_m_s": {"a": {"300 K": [0.074, 0.73, 7.2, 58], "600 K": [0.07, 0.7, 6.9, 49], "900 K": [0.061, 0.61, 5.9, 42]}, "b": {"300 K": [0.063, 0.62, 5.3, 21], "600 K": [0.051, 0.5, 4.2, 22], "900 K": [0.037, 0.37, 3.3, 21]}, "c": {"300 K": [0.05, 0.49, 4.2, 23], "600 K": [0.042, 0.41, 3.6, 20], "900 K": [0.031, 0.31, 2.8, 17]}}, "fermi_level_above_the_conduction_band_bottom_eV": {"300 K": [-0.05, 0.02, 0.14, 0.33], "600 K": [-0.17, -0.05, 0.1, 0.31], "900 K": [-0.34, -0.15, 0.04, 0.29]}, "conductivity_mass_in_electron_masses": {"300 K": [0.45, 0.46, 0.51, 0.82], "600 K": [0.52, 0.52, 0.58, 0.93], "900 K": [0.65, 0.66, 0.71, 1.1]}, "seebeck_mass_in_electron_masses": {"300 K": [0.46, 0.48, 0.8, 1.2], "600 K": [0.69, 0.71, 0.91, 1.2], "900 K": [0.92, 0.93, 1.0, 1.2]}, "highest_power_factor_over_relaxation_time_1e10_W_per_m_K2_s": {"300 K": 7.8, "600 K": 21, "900 K": 33}, "doping_at_that_power_factor_per_cm3": {"300 K": 3e+20, "600 K": 3e+20, "900 K": 4e+20}, "seebeck_coefficient_at_that_power_factor_microvolt_per_K": {"300 K": -74, "600 K": -124, "900 K": -151}, "with_a_coefficient_of_at_least_100_microvolt_per_K": {"highest_power_factor_over_relaxation_time_1e10_W_per_m_K2_s": {"300 K": 6.2}, "doping_at_that_power_factor_per_cm3": {"300 K": 1e+20}, "seebeck_coefficient_at_that_power_factor_microvolt_per_K": {"300 K": -100}}, "gap_of_these_bands_eV": 2.5}, "ground_state": {"method": "r²SCAN", "program": "dft", "energy_above_hull_meV_per_atom": 27, "magnetic_order": "none"}, "notes_on_the_results": {"notes": ["The bands have a gap of 2.50 eV, against a gap of 2.51 eV without spin–orbit coupling.", "Within 0.3 eV of their bottom, the conduction bands have minima at the zone-boundary point k = (0, 1, 0) (one valley) and at a point near k = (0.54, 0.01, 0) (2 valleys, 0.14 eV higher). Here k is in the reciprocal axes of the conventional cell. Valleys with a barrier of under 15 meV between them count as one. Where two bands cross, the interpolation can make the crossing look like a valley.", "The sums count the calculated bands' states within 1.2 eV of the band edges, with BoltzTraP2's limit on the Fermi function's argument (fd._FD_XMAX) set to 60. For the second set, our script finds the mean squared velocity at each energy in bins of 0.005 meV, on up to eight randomly shifted k-meshes.", "BoltzTraP2 interpolated the bands from 425 k-points that symmetry leaves distinct, and misses further points near the edges by about 1 meV. The crystal's lattice planes lie up to 10.4 Å apart, so each k-point near a band edge was put on a line of 12 across the zone, at right angles to those planes. As a check, the sums were repeated with lines of half as many, and with a Fourier series that is smoother from one line to the next, each time with other random shifts. That changes the given tables of Seebeck coefficients and conductivities by 5% or less, with a coefficient's size taken as at least 86 μV/K and at most 500.", "The highest power factor is sought among the dopings of 10¹⁷ to 10²¹ per cm³ that give the coefficient the carriers' own sign, and leave the Fermi level within 0.5 eV of the gap. At 300 K its coefficient is under 100 μV/K in size, so the carriers' own conduction of heat would leave a poor thermoelectric."]}, "run_times": {"this_property": ["r²SCAN+SOC single point with band energies, 3 runs (14 atoms, 32 k-points): from 13 s (bands at 26 k-points) to 2.4 min (bands at 118 k-points) on 16 vCPUs, summing to 3.2 min.", "r²SCAN+SOC single point with band energies (14 atoms, 32 k-points, bands at 233 k-points): 4.0 min on 16 vCPUs (Intel Xeon).", "BoltzTraP2, band interpolation and Boltzmann transport, 3 runs (14 atoms, 12 bands): from 20 s (425 irreducible k-points) to 21 s (325 irreducible k-points) on 4 vCPUs (AMD EPYC), summing to 62 s.", "BoltzTraP2, band interpolation and search for valleys (14 atoms, 12 bands, 198 irreducible k-points): 2 s on 4 vCPUs (AMD EPYC).", "Together these used 2.0 vCPU-hours."]}}